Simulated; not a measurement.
{"formula": "Sr3Pt2Ga9", "space_group": "Immm", "property": "optical response and colour of a metal", "method": {"name": "r²SCAN", "program": "dft", "known_error": "In our tests on 21 metals, its reflectance near 633 nm missed the measured one by 4 percentage points in the median, but by 19 to 28 in copper, TiN and AuAl₂, and in an earlier test by 38 in VN."}, "notes": ["The spectrum is that of independent particles, without local fields or spin–orbit coupling. The free electrons' damping isn't calculated, but taken as 0.1 eV. The transitions between bands are smeared by 0.1 eV, and their lifetimes, which would smooth peaks and dips, are left out.", "A reflectance is a flat surface's at normal incidence, and the colour is that of its mirror reflection in daylight. They and ε are means over polarisations. The film is free-standing and has that mean ε, and the sunlight is AM1.5G. The sphere is far smaller than the wavelength, and a value for a range is a mean over photon energy.", "The lowest plasmon is taken as the first energy at which ε₁ rises through zero with an ε₂ under 2, or under 5 if that zero is sharp. The strongest peak of energy loss can lie far higher. Over 8 eV ε₁ often grazes zero, so the plasmon can be many eV wide, and another zero could have counted. Its energy hasn't been tested against measurement."], "structure": {"cell": {"a": 4.36, "b": 10.313, "c": 12.673}, "sites": [["Sr", "2a", 0, 0, 0], ["Sr", "4i", 0, 0, 0.3184], ["Pt", "4h", 0, 0.2369, 0.5], ["Ga", "2d", 0.5, 0, 0.5], ["Ga", "8l", 0, 0.2809, 0.1213], ["Ga", "8l", 0, 0.3613, 0.3268]], "relaxed_in": "r²SCAN", "starting_structure": "a calculated one from the Alexandria database"}, "values": {"unscreened_plasma_energy_of_free_electrons_eV": 3.65, "least_unscreened_plasma_energy_over_polarisations_eV": 2.43, "polarisation_of_plasmon_and_onset": "along a", "lowest_plasmon_eV": 13.27, "interband_onset_eV": null, "reflectance_percent": {"450 nm": 55, "550 nm": 56, "633 nm": 60, "650 nm": 60}, "permittivity_at_633_nm": {"ε1": -3.8, "ε2": 21}, "interband_ε2": {"0.5 eV": 58, "0.75 eV": 53, "1 eV": 45, "1.25 eV": 32, "1.5 eV": 26, "2 eV": 20, "3 eV": 13, "5 eV": 6.0}, "plasmonic_quality_−ε1/ε2_at_633_nm": 0.19, "colour_CIELAB": {"L*": 80, "a*": 2, "b*": 2, "C*": 3}, "sunlight_absorbed_by_an_opaque_piece_percent": 39, "daylight_through_a_10_nm_film_percent": 23, "width_of_hyperbolic_range_eV": 0.0, "absorption_of_a_small_sphere_in_water_um2_per_um3": {"400 to 700 nm": 16, "700 to 1350 nm": 4.8}, "mean_interband_ε2_from_800_to_2500_nm": 42}, "ground_state": {"method": "r²SCAN", "program": "dft", "energy_above_hull_meV_per_atom": 91, "magnetic_order": "none"}, "notes_on_the_results": {"notes": ["The free electrons' plasma energy is 3.65 eV (4.4 along a, 3.8 along b and 2.4 along c). The plasmon is given for light polarised along a, where the crystal conducts best. That polarisation's ε₁ first rises through zero at 1.32 eV, but with an ε₂ of 21 that is too damped to count as a plasmon. The lowest zero that is sharp, or has little loss, is the plasmon at 13.27 eV.", "For light polarised along a, the ε₂ of the transitions between bands is already over 1 at 0.3 eV, the lowest energy that is looked at, so no onset is given. A clear window, in which it stays under 1 just above the plasmon, is looked for only where the plasmon lies under 5 eV.", "At 633 nm, by axis, ε is 2.3 + 22i along a, −11 + 15i along b and −3.1 + 26i along c. Depending on the polarisation, it reflects 53% along a, 66% along b and 60% along c, a contrast of 13 points.", "The absorption of a small sphere of it in water has no strong, clear peak between 0.5 and 5 eV, but rises to 89 μm² per μm³ by 5 eV. The sphere's plasmon needs ε₁ near −3.5 and a small ε₂.", "From 1.32 eV to 2.16 eV, ε₁ is negative for one polarisation and positive for another, and that is the widest of several such stretches. But to count as hyperbolic it has to be larger in size than ε₂ in both, and no such range is 0.05 eV wide. Within that stretch it comes nearest at 1.64 eV, where ε is 3.9 + 21i along a, −13 + 21i along b and −2.8 + 30i along c."]}, "run_times": {"this_property": ["r²SCAN single point with independent-particle optics (14 atoms, 288 k-points, 144-point k-mesh for the optics, 201 bands, k·p interpolation between the k-points): 80 s on 16 vCPUs (AMD EPYC)."]}}